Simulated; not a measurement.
{"formula": "LaAg2BiO2S2", "space_group": "P4mm", "property": "effective masses", "method": {"name": "r²SCAN without spin–orbit coupling or phonons, as the bare bands' conductivity masses, averaged over each edge's carriers at 300 K", "program": "The DFT code and BoltzTraP2 26.3.1", "known_error": "Without spin–orbit coupling, masses in compounds of Tl, Pb, Bi, Po or At can be far off, and in our tests on two lead chalcogenides were about four times the measured ones or more."}, "notes": ["A carrier's mass is the harmonic mean over directions.", "The distance to the next band is the least at one k-point, among the states within 0.1 eV of the edge.", "Spin–orbit coupling on its heavy atoms can change the masses markedly.", "The remaining notes are on the crystal's structure and ground state.", "r²SCAN puts Cu's and Ag's filled d levels too high, so such a compound's gap is typically 0.6 to 1.1 eV too narrow, and can close.", "With spin–orbit coupling a gap in r²SCAN is usually too narrow, so it needn't be nearer the real one than the gap without."], "values": {"electron_mass_mₑ": 0.28, "electron_masses_by_direction_mₑ": {"in the ab plane": 0.21, "along c": 0.64}, "electron_density_of_states_mass_mₑ": 0.3, "effective_density_of_conduction_states_at_300_K_per_cm3": 4.1e+18, "conduction_bottom_at": "Z", "distance_to_the_next_conduction_band_eV": 1.77, "hole_mass_mₑ": 1.7, "hole_masses_by_direction_mₑ": {"in the ab plane": 1.2, "along c": 7.3}, "hole_density_of_states_mass_mₑ": 6.0, "effective_density_of_valence_states_at_300_K_per_cm3": 3.7e+20, "valence_top_at": "R", "distance_to_the_next_valence_band_eV": 0.0}, "structure": {"cell": {"a": 4.009, "c": 9.15}, "sites": [["Ag", "2c", 0.5, 0, 0], ["La", "1a", 0, 0, 0.3606], ["Bi", "1b", 0.5, 0.5, 0.6311], ["O", "2c", 0.5, 0, 0.5055], ["S", "1a", 0, 0, 0.8138], ["S", "1b", 0.5, 0.5, 0.2036]], "relaxed_in": "r²SCAN", "starting_structure": "a calculated one from the Open Quantum Materials Database"}, "ground_state": {"method": "r²SCAN", "program": "dft", "energy_above_hull_meV_per_atom": 48, "magnetic_order": "none"}, "run_times": {"this_property": ["r²SCAN single point with band energies, 2 runs (8 atoms, 64 k-points): 10 s (bands at 50 k-points) and 21 s (bands at 198 k-points) on 4 vCPUs (AMD EPYC).", "r²SCAN single point with band energies, 4 runs (8 atoms, 64 k-points): from 8 s (bands at 250 k-points) to 18 s (bands at 320 k-points) on 16 vCPUs (AMD EPYC), summing to 42 s.", "BoltzTraP2, band interpolation and Boltzmann transport (8 atoms, 3 bands, 715 irreducible k-points): 23 s on 4 vCPUs (AMD EPYC).", "Together these used 15 vCPU-minutes."]}}